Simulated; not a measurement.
{"subject": "Segregation of B as an interstitial to the coincidence interface of B20 CoSi(001) with Ta-terminated WC-type TaN(0001)", "series": ["Guests as interstitials at the coincidence interface of B20 CoSi(001) with Ta-terminated WC-type TaN(0001), in which the guest changes", "B as an interstitial at the interfaces of CoSi (B20), in which the other material or the faces that meet changes"], "method": "Plane-wave PAW r²SCAN, at a cutoff of 510 eV, with no spin–orbit coupling, zero-point energy or entropy. The periodic cell has 307 sites and one guest for every 1.54 nm² of the interface, 8.8 Å from its images. Its size is fixed, and its second interface, whose atoms are held, is 11.5 Å away across the CoSi. The learned potential PET-MAD proposed forms at the interface from 66 starts. r²SCAN relaxed 6 of those forms, mostly the likeliest to be lowest. The perfect crystal, in a cell of 128 sites, was searched likewise. The potential also started the guest on the host's sites, with that atom pushed into a hole or onto the face, and in further holes. Forms that DFT found lower from those are included. Throughout, the perfect crystal included, the guest is an added atom. It may prefer another sort of site, which isn't compared here. A guest beside a vacancy wasn't tried, and a large one may lie lower there. Nor was it tried on the sites of the TaN or inside that, where it may lie lower. Relaxations ran to 0.015 eV/Å, looser than the program's default, on 3 k-points with a Gaussian smearing of 0.25 eV. Each energy is a single point on 18 k-points, at a smearing of 0.15 eV, with a search for lower electronic states, extrapolated to no smearing. In those the program solves a few k-points and interpolates to the rest, which isn't its default, and the search's trials take a coarser mesh. The other cells' meshes are about as dense. The other methods are such single points on r²SCAN's lowest structures, scaled to their own volume of CoSi: PBEsol (480 eV, lengths × 1.0007) and RPBE (480 eV, lengths × 1.0174). Neighbours are an element's atoms up to 1.25 times as far as its nearest. A segregation energy is a form's energy less that of the guest's lowest form in the perfect crystal, so a negative one means that the interface binds it. The perfect crystal's lowest form was also relaxed in r²SCAN in a cell of 432 sites. That changes its lowest energy by -0.20 eV in r²SCAN, and the segregation energies count from there. PBEsol and RPBE take r²SCAN's change. Whether the guest would dissolve or precipitate isn't tested.", "known_errors": "In our tests on 6 cases at interfaces, twice the area moved the lowest segregation energy by 0.04 eV on average (8% of the mean size, and at most 0.11 eV), and the change in the work of separation by 0.07 eV on average (8% of the mean size, and at most 0.18 eV). Harder searches on other potentials found a form over 0.05 eV lower, in the bulk or at the interface, in none of 20 random cases, and on the faces in 4 of 20. None of those tests had a compound wire or SiO2. An added guest in a conducting compound has many forms. ", "lab_check": "Too few measurements could be compared to pass or fail our segregation energies at interfaces. Against the only one, a loosely measured enthalpy at Al's interface with Al₂O₃, r²SCAN bound the guest too weakly, by 57% of the measured size.", "clean_interface": {"method": "r²SCAN", "surface_cells_of_wire_and_partner": [8, 21], "angle_between_their_shortest_lattice_vectors_deg": 0.0, "wire_strain_percent": 0, "partner_principal_strains_percent": [-0.5, -1.5], "wire_thickness_A": 11.5, "partner_thickness_A": 10.9, "wire_atoms_in_a_full_layer": 32, "wire_atoms_added_at_the_interface": 0, "wires_outer_layers": [{"atoms": 32, "spacing_from_the_partners_first_layer_A": 2.45}], "pairs_across_the_interface": {"Co-N": {"shortest_A": 3.55}, "Co-Ta": {"shortest_A": 2.39, "within_3.55_A": {"pairs_per_nm2": 27.3, "mean_A": 2.94}}, "Si-N": {"shortest_A": 3.57}, "Si-Ta": {"shortest_A": 2.43, "within_3.37_A": {"pairs_per_nm2": 27.3, "mean_A": 2.88}}}, "work_of_separation_J_m2": 4.14, "work_of_parting_one_layer_within_the_wire_J_m2": 3.03, "doubts": ["Some of these results are doubtful; see the notes after them."], "found_by": "learned potentials' searches over translations and the number of the wire's formula units, with the lowest forms relaxed in r²SCAN. The orientation and termination were chosen, and the interface was kept sharp.", "notes_on_the_results": {"doubts": ["It has an electronic state 0.25 eV a cell below the one in which it was relaxed."]}}, "doubts": ["Some of these results are doubtful; see the notes after them."], "in_the_perfect_crystal": [{"form": "interstitial", "r²SCAN": {"nearest_site_of_the_clean_cell_A": 1.64, "guest_to_neighbours_A": {"Si": [1.95, 1.95, 1.95], "Co": [1.98, 1.98, 1.98, 2.09]}, "guest_Voronoi_volume_A3": 7.0, "largest_move_of_the_host_A": 0.31, "guest_Bader_charge_e": -1.66}}], "at_the_interface": [{"form": "interstitial, 0.6 Å from the plane", "such_places_per_nm2": 0.65, "r²SCAN": {"nearest_site_of_the_clean_cell_A": 1.52, "guest_to_neighbours_A": {"Si": [1.94, 2.02], "Co": [2.08, 2.29, 2.43], "Ta": [2.21, 2.32, 2.35]}, "guest_Voronoi_volume_A3": 9.2, "largest_move_of_the_host_A": 0.43, "guest_Bader_charge_e": -1.69, "segregation_energy_eV": -2.75}}, {"form": "interstitial, 0.5 Å from the plane", "such_places_per_nm2": 0.65, "r²SCAN": {"nearest_site_of_the_clean_cell_A": 1.43, "guest_to_neighbours_A": {"Si": [1.94, 2.06], "Co": [2.09, 2.18, 2.45], "Ta": [2.26, 2.26, 2.41]}, "guest_Voronoi_volume_A3": 9.1, "largest_move_of_the_host_A": 0.51, "guest_Bader_charge_e": -1.65, "segregation_energy_eV": -2.54}}, {"form": "interstitial, 0.5 Å from the plane", "such_places_per_nm2": 0.65, "r²SCAN": {"nearest_site_of_the_clean_cell_A": 1.69, "guest_to_neighbours_A": {"Si": [2.0, 2.04], "Co": [2.07, 2.22, 2.26], "Ta": [2.26, 2.28, 2.4]}, "guest_Voronoi_volume_A3": 9.2, "largest_move_of_the_host_A": 0.35, "guest_Bader_charge_e": -1.56, "segregation_energy_eV": -2.49}}, {"form": "interstitial, 0.4 Å from the plane", "such_places_per_nm2": 0.65, "r²SCAN": {"nearest_site_of_the_clean_cell_A": 1.72, "guest_to_neighbours_A": {"Co": [1.9, 1.93], "Si": [2.05, 2.43], "Ta": [2.19, 2.27, 2.37]}, "guest_Voronoi_volume_A3": 9.2, "largest_move_of_the_host_A": 0.25, "guest_Bader_charge_e": -1.0, "segregation_energy_eV": -2.44}}, {"form": "interstitial, 0.4 Å from the plane", "such_places_per_nm2": 0.65, "r²SCAN": {"nearest_site_of_the_clean_cell_A": 1.53, "guest_to_neighbours_A": {"Si": [1.99, 2.09], "Co": [2.05, 2.16, 2.37], "Ta": [2.27, 2.29, 2.44]}, "guest_Voronoi_volume_A3": 9.2, "largest_move_of_the_host_A": 0.46, "guest_Bader_charge_e": -1.49, "segregation_energy_eV": -2.35}}, {"form": "interstitial, 0.4 Å from the plane", "such_places_per_nm2": 0.65, "r²SCAN": {"nearest_site_of_the_clean_cell_A": 1.57, "guest_to_neighbours_A": {"Co": [1.86, 2.09], "Si": [2.05, 2.5], "Ta": [2.3, 2.31, 2.35]}, "guest_Voronoi_volume_A3": 9.3, "largest_move_of_the_host_A": 0.31, "guest_Bader_charge_e": -1.02, "segregation_energy_eV": -2.17}}], "lowest_form": {"segregation_energy_eV": {"r²SCAN": -2.75, "PBEsol": -2.7, "RPBE": -2.54}, "agreement": "The methods agree on the sign. In r²SCAN, PBEsol and RPBE the interface binds the guest. They span 0.21 eV, or 8% of the largest."}, "cohesion": {"method": "The cell is parted between its two materials by 13 Å of vacuum, with a dipole correction, and relaxed. The change in the work of separation is the guest's energy on the faces less that in its lowest form at the interface (Rice and Wang's measure), so a positive one strengthens it and a negative one embrittles it. This is ideal brittle parting, with no plasticity, and it matters only as far as the guest gathers there. r²SCAN relaxed 9 of the potential's forms on the faces. The two materials stay joined at the cell's second interface.", "lab_check": "This sort missed its lab check, of the sign of a guest's effect on adhesion. With the guest in the lowest form that counted on either face, r²SCAN (in some cases r²SCAN+rVV10) had the right sign in 12 of 13 cases where it lowers a measured adhesion, and in 6 of 11 where it raises one (3 of 11 before we found values on oxides' faces unsound, and stopped counting them). With the guest kept on the wire's face those were 9 of 13 and 9 of 11. Most of the measurements are loose, and a bare face can be far more reactive than a real one.", "doubts": ["Some of these results are doubtful; see the notes after them."], "with_the_guest_on_the_face_of_the_wire": {"form": "added, 1.0 Å beneath the outermost plane of the face of CoSi, on a site of Si, whose atom it has pushed out", "r²SCAN": {"site_without_the_guest": {"neighbours": "6 Co at a mean 2.38 Å and 5 Si at a mean 2.76 Å"}, "guest_to_the_pushed_atom_A": 2.09, "guest_off_that_site_A": 0.55, "guest_to_neighbours_A": {"Co": [2.03, 2.13, 2.2, 2.27, 2.34], "Si": [2.09, 2.4, 2.4]}, "guest_Voronoi_volume_A3": 9.3, "largest_move_of_the_host_but_for_the_pushed_atom_A": 0.2, "guest_Bader_charge_e": -0.5, "change_in_work_function_eV": 0.04, "segregation_energy_eV": -2.06}, "change_in_work_of_separation_eV_per_guest": {"r²SCAN": 0.69, "PBEsol": 0.77, "RPBE": 0.8}, "at_this_coverage": {"r²SCAN": {"J_m2": 0.07, "percent_of_the_clean_work": 1.7}}, "agreement": "The methods agree on the sign. In r²SCAN, PBEsol and RPBE it raises the work of this parting, which isn't the easiest. They span 0.11 eV, or 14% of the largest."}, "with_the_guest_on_the_face_of_the_other_material": {"form": "added, 1.4 Å beyond the outermost plane of the face of TaN", "r²SCAN": {"guest_to_neighbours_A": {"Ta": [2.18, 2.18, 2.18]}, "largest_move_of_the_host_A": 0.06, "guest_Bader_charge_e": -1.25, "change_in_work_function_eV": -0.01, "segregation_energy_eV": -2.83}, "change_in_work_of_separation_eV_per_guest": {"r²SCAN": -0.09, "PBEsol": 0.43, "RPBE": 0.09}, "at_this_coverage": {"r²SCAN": {"J_m2": -0.01, "percent_of_the_clean_work": -0.2}}, "agreement": "The methods disagree on the sign. In r²SCAN it lowers the work of separation of the interface. In PBEsol and RPBE it raises the work of separation of the interface. They span 0.52 eV, or 121% of the largest."}, "notes_on_the_results": {"doubts": ["In r²SCAN and RPBE, on the faces, the cell without the guest is magnetic, which may be an artefact.", "The clean CoSi parts more easily within itself, so this isn't where the joint would break, and its own atoms may also gain by staying on the other face."]}}, "structure": {"about": "The lowest form at the interface, relaxed in r²SCAN, in Å, from the guest outwards. The interface is normal to z.", "cell": [[8.764, 0.0, 0.0], [-4.382, 17.529, 0.0], [-0.312, -1.051, 22.454]], "atoms": "B 0.00 0.00 0.00; Si -1.29 -1.09 -0.95; Si 0.11 1.21 -1.61; Co 0.97 -0.95 -1.57; Ta 0.00 1.58 1.54; Co -1.97 1.00 -0.60; Ta 1.47 -1.00 1.48; Ta -1.45 -0.99 1.57; Co 2.06 1.13 -0.58; N 0.01 -0.16 3.00; Si 3.05 -0.94 -0.65; Si -1.20 3.16 -0.58; Si 0.05 -3.17 -1.39; Si -2.17 0.30 -2.86; Si 2.32 0.31 -2.84; Ta -2.92 1.56 1.60; Co -1.25 -1.95 -2.89; Co -2.08 -3.03 -0.57; Ta 2.97 1.52 1.64; Co 0.03 0.26 -3.72; Co 2.08 -3.04 -0.56; Co 0.96 3.36 -1.42; Ta -0.01 -3.57 1.47; Co -1.30 2.45 -2.76; Co -3.54 -0.94 -1.42; N 1.48 2.34 3.07; N -1.46 2.35 3.08; Si 0.93 -1.88 -3.64; N 2.93 -0.19 3.01; N -2.92 -0.15 3.03; N 1.46 -2.70 3.00; N -1.46 -2.72 3.01; Si 3.04 3.23 -0.51; Si 0.93 2.53 -3.60; Si -4.31 1.14 -0.75; Ta 1.43 4.03 1.58; Co 3.16 -1.93 -2.71; Ta -1.45 4.11 1.73; Ta 0.00 1.49 4.47; Co 3.17 2.40 -2.64; Ta 1.46 -1.02 4.44; Ta -1.46 -1.02 4.45; Ta 4.44 -1.08 1.54; Ta 2.94 -3.55 1.65; Ta -2.93 -3.62 1.60; Co -3.45 3.31 -1.26; Si -1.30 -1.04 -5.03; Si -1.19 -5.16 -0.52; Si -2.17 -4.06 -2.69; Si -3.52 -1.88 -3.58; Si 2.29 -4.04 -2.70; Si 4.41 -3.07 -0.75; Co 0.03 -4.12 -3.57; Si 0.08 5.44 -1.03; Si -3.50 2.48 -3.51; Co -2.17 1.20 -4.96; Co 0.95 -5.30 -1.36; Ta -2.92 1.50 4.48; Ta 2.92 1.49 4.49; Co 2.24 1.21 -4.94; Ta 0.00 -3.52 4.46; Si -2.14 4.64 -2.65; Co 4.41 0.26 -3.70; Co -2.11 5.35 -0.38; N 0.02 4.85 3.12; Co 0.01 4.62 -3.53; Si 2.30 4.67 -2.65; N -4.38 2.38 3.06; N 0.00 -0.19 5.90; Si 0.10 1.15 -5.82; Co 2.26 5.49 -0.39; Si 3.11 -1.06 -5.00; N 4.40 -2.70 3.07; Co 0.98 -1.00 -5.86; N -0.01 -5.20 3.09; Si 3.04 -5.23 -0.48; Si -1.29 3.34 -4.95; Ta -4.36 4.10 1.55; Ta 1.46 3.99 4.52; Ta -1.46 4.00 4.54; Co -2.18 -3.21 -4.88; Co 2.25 -3.21 -4.87; Ta 4.39 -1.02 4.46; Ta 1.45 -6.00 1.60; Ta 2.92 -3.53 4.50; Ta -2.92 -3.53 4.50; N 2.92 4.82 3.10; N -2.94 4.88 3.10; Ta -1.51 -6.09 1.76; N -1.46 2.32 5.94; N 1.46 2.32 5.94; Si 0.09 -3.25 -5.71; N 2.91 -0.19 5.91; N -2.92 -0.19 5.91; N 1.45 -2.69 5.92; N -1.47 -2.69 5.92; Ta 0.01 6.50 1.58; Si 3.13 3.33 -4.91; N 2.91 -5.23 3.09; N -2.93 -5.24 3.15; Co 0.97 3.39 -5.80; Co -3.43 -0.99 -5.86; Co -1.24 -6.27 -2.55; Co 4.41 -4.11 -3.56; Si -4.30 5.52 -0.94; Si 0.92 -6.27 -3.40; Co -4.35 4.62 -3.51; Si -4.29 1.15 -5.81; Co -1.24 6.77 -2.52; Si -1.30 -5.44 -4.79; Ta -2.92 6.60 1.64; Ta -4.38 4.00 4.51; Co -1.20 -1.94 -7.10; Co 3.18 -6.31 -2.50; Ta -0.01 1.48 7.36; Si -2.09 0.32 -7.23; Co -3.42 3.40 -5.80; Co 5.30 -5.26 -1.14; Ta 1.45 -1.01 7.35; Si 2.30 0.32 -7.21; Ta -1.47 -1.02 7.36; Si 0.08 -7.53 -1.09; Co -1.21 2.49 -7.11; Co -2.16 5.56 -4.77; Co 2.23 5.56 -4.76; Ta 1.45 -6.03 4.53; Si 0.91 6.85 -3.34; N 0.00 4.83 5.98; Ta 4.39 -6.11 1.60; Ta -1.46 -6.04 4.57; Co -2.08 -7.42 -0.35; N -4.39 2.32 5.93; Si -1.31 7.64 -0.43; Co 2.19 -7.50 -0.37; N 4.38 -2.70 5.93; Co 0.99 -5.39 -5.65; Si 0.09 5.51 -5.64; Si 3.10 -5.46 -4.79; N -0.01 -5.19 5.97; Co 0.92 7.79 -1.16; Ta 0.00 6.50 4.56; Si 4.46 -3.26 -5.73; Co 3.17 -1.95 -7.12; Co 0.06 0.24 -8.04; Ta -2.93 1.47 7.37; Ta 2.91 1.48 7.39; N -1.47 7.33 3.14; N 1.47 7.32 3.18; Ta -0.01 -3.52 7.37; Co 3.18 2.49 -7.11; N -2.92 4.83 5.97; N 2.92 4.82 5.99; Si 0.95 -1.92 -7.96; Si -3.47 6.86 -3.35; N 1.45 -7.68 3.10; Si 0.92 2.55 -7.97; Si -2.11 -4.09 -7.06; N 2.91 -5.19 5.97; N -2.93 -5.20 5.99; Ta -2.93 6.51 4.56; N -1.47 -7.74 3.14; Si 2.30 -4.11 -7.11; Ta -1.46 3.98 7.41; Ta 1.46 3.98 7.43; Co -3.43 7.78 -1.19; Ta 4.37 -1.02 7.34; Ta 0.01 -8.51 1.57; Ta 2.91 -3.52 7.40; Ta -2.93 -3.53 7.40; Ta 4.38 -6.04 4.55; N -0.01 -0.20 8.78; Si 2.29 4.72 -7.06; Si 4.44 -7.58 -0.83; Si -2.09 4.74 -7.15; Si 5.28 -6.25 -3.32; Si -3.47 -1.88 -7.96; Co 0.09 -4.15 -7.86; Ta -5.86 6.52 1.77; Si -4.27 5.52 -5.63; Si -3.43 2.57 -7.97; Si -2.13 -8.44 -2.53; Si -1.28 7.69 -4.74; N -4.38 7.36 3.14; Si 2.28 -8.46 -2.54; Co -5.60 6.81 -2.48; Ta 2.94 -8.50 1.74; Co 0.02 -8.51 -3.39; Co -2.17 -7.59 -4.67; N -1.48 2.29 8.78; Co 2.24 -7.60 -4.68; Co 4.43 0.28 -8.07; N -2.94 -0.21 8.76; Co 0.01 4.68 -7.98; N 2.90 -0.17 8.78; N 1.46 2.32 8.84; N 1.46 -2.65 8.81; N -1.49 -2.68 8.79; Co -1.21 -6.33 -6.86; Si 0.10 -7.63 -5.52; N 4.39 -7.72 3.16; Co 5.34 -5.39 -5.65; Ta -4.39 3.97 7.39; N -1.46 7.33 6.01; Co 0.96 7.74 -5.60; N 1.46 7.33 6.04; Si -5.67 7.82 -0.43; Ta 0.00 -8.53 4.56; Ta 1.45 -6.02 7.43; Co 2.27 1.28 -9.33; Co -2.09 1.28 -9.37; Si -1.23 -1.11 -9.55; Ta -1.47 -6.03 7.47; Co -1.23 6.84 -6.90; N 1.45 -7.69 6.01; Ta -5.84 6.50 4.59; Co 3.16 -6.34 -6.88; Ta 0.00 6.49 7.45; N -1.47 -7.70 6.03; Co -2.12 -3.21 -9.19; Co 4.40 -4.17 -7.96; Si 0.96 -6.30 -7.74; N 0.00 4.78 8.86; N -4.39 2.26 8.81; Ta 2.92 -8.53 4.58; Co 2.28 -3.24 -9.31; Si 3.13 -1.00 -9.59; Co -3.41 7.75 -5.60; Si 0.15 1.14 -10.10; Co 4.41 -8.52 -3.40; Co -4.32 4.73 -7.93; N 4.37 -2.71 8.82; N -0.01 -5.18 8.85; Co 0.96 -1.16 -10.18; Ta -2.93 6.49 7.44; Ta -0.04 1.49 10.20; Si -1.23 3.45 -9.68; Ta 1.44 -0.93 10.28; N -2.92 4.77 8.80; Si 4.46 -7.64 -5.54; Si 0.89 6.92 -7.77; N -4.39 7.33 6.02; Ta -1.48 -1.04 10.34; N 2.92 4.80 8.86; Si 3.13 3.49 -9.40; Ta 5.82 -8.60 1.65; Ta 4.37 -6.03 7.44; Si 0.06 -3.44 -10.02; N 2.91 -5.15 8.85; Si -5.66 7.69 -4.73; N -2.94 -5.19 8.86; N 4.38 -7.70 6.03; Si -1.25 -5.45 -9.15; Ta -0.03 -3.43 10.18; Co 1.03 3.53 -10.13; Co -3.42 -1.03 -10.17; Ta -2.91 1.40 10.29; Ta 2.90 1.49 10.37; Co 2.25 5.69 -9.10; Si -3.40 6.94 -7.81; Si -4.26 1.32 -10.09; Ta 4.38 -1.02 10.15; Ta -1.48 3.89 10.35; Co -2.11 5.74 -9.36; Ta 1.46 4.00 10.35; Co -5.59 6.85 -6.90; Si 5.24 -6.25 -7.72; Ta -2.90 -3.53 10.33; Ta 2.88 -3.43 10.36; Ta 5.84 -8.54 4.59; Co -3.48 3.60 -10.15; Ta 0.00 -8.53 7.47; Co 0.87 -5.58 -9.94; Ta -5.85 6.49 7.49; Si 4.54 -3.29 -10.05; Si 0.16 5.78 -10.01; Si 2.27 9.07 -6.86; N -1.48 7.32 8.87; Si 3.14 -5.43 -9.77; Si -2.09 9.06 -6.97; N 1.46 7.31 8.95; Ta 2.92 -8.53 7.47; Ta -4.34 3.92 10.19; N 1.47 -7.66 8.88; Co -2.20 -7.54 -8.90; N -1.47 -7.69 8.94; Co 0.01 9.00 -7.80; Ta 1.45 -5.96 10.32; Co 2.31 -7.53 -9.16; Ta -1.46 -6.01 10.45; Ta -0.03 6.45 10.31; N -4.38 7.28 8.92; Si -0.18 -7.54 -9.75; Si -4.39 5.86 -9.97; Ta -2.91 6.39 10.34; N 4.37 -7.72 8.94; Co 5.48 -5.42 -9.96; Si -1.23 7.91 -9.77; Co -4.32 9.05 -7.70; Ta 4.34 -6.00 10.28; Co 1.13 7.93 -9.92; Ta 5.84 -8.54 7.51; Si 4.54 -7.52 -9.86; Si -5.63 7.81 -9.09; Co -3.53 8.02 -9.95; Ta 0.02 -8.52 10.31; Ta -5.83 6.44 10.47; Ta 2.87 -8.59 10.38; Ta 5.87 -8.54 10.51"}, "notes_on_the_results": {"doubts": ["r²SCAN gives CoSi moments here that are probably that functional's error, and which have moved its values at such interfaces by up to about 30%. So the other methods are the better guide.", "In r²SCAN, at the interface, the cell without the guest is magnetic, which may be an artefact."]}, "run_times": ["relaxations with the learned potential PET-MAD, which propose the guest's sites, 4 runs (128 to 307 atoms): 216 to 863 s each on 16 vCPUs (AMD EPYC, Intel Xeon).", "r²SCAN relaxation, 4 runs (128 to 129 atoms): 77 to 394 s each on 8 vCPUs (AMD EPYC).", "r²SCAN single point, with a search for lower electronic states, in the DFT code, 4 runs (128 to 307 atoms): 32 to 782 s each on one H200.", "r²SCAN single point, with a search for lower electronic states, in the DFT code (129 atoms): 543 s on 16 vCPUs (Intel Xeon).", "PBEsol stresses of the perfect crystal, for its lattice, in the DFT code (8 atoms): 11 s on 16 vCPUs (AMD EPYC).", "PBEsol single point, with a search for lower electronic states, in the DFT code (129 atoms): 270 s on 16 vCPUs (AMD EPYC).", "PBEsol single point, with a search for lower electronic states, in the DFT code, 3 runs (128 to 307 atoms): 21 to 96 s each on one H200.", "RPBE stresses of the perfect crystal, for its lattice, in the DFT code (8 atoms): 11 s on 16 vCPUs (AMD EPYC).", "RPBE single point, with a search for lower electronic states, in the DFT code (129 atoms): 429 s on 16 vCPUs (AMD EPYC).", "RPBE single point, with a search for lower electronic states, in the DFT code, 5 runs (128 to 308 atoms): 24 to 143 s each on one H100.", "r²SCAN relaxation, 2 runs (307 atoms): 26 to 288 s each on one H200.", "r²SCAN relaxation, 6 runs (308 atoms): 910 to 2,835 s each on 16 vCPUs (AMD EPYC, Intel Xeon).", "r²SCAN relaxation, 22 runs (307 to 433 atoms): 20 to 433 s each on one H100.", "r²SCAN single point, with a search for lower electronic states, in the DFT code, 12 runs (129 to 433 atoms): 39 to 514 s each on one H100.", "PBEsol single point, with a search for lower electronic states, in the DFT code, 4 runs (308 atoms): 41 to 127 s each on one H100.", "RPBE single point, with a search for lower electronic states, in the DFT code, 2 runs (307 atoms): 68 to 130 s each on one H200."]}